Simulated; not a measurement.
{"formula": "NbWIrPt", "space_group": "Pmmm", "property": "relaxed structure and formation energy", "method": {"name": "r²SCAN", "program": "dft", "known_error": "On alloys and other crystals with few anions or none in our tests, it missed measured formation enthalpies by 0.05 eV per atom and volumes by 1.5% on average. Its competing phases and elements may have used any of our builds. Put on one zero, their energies agreed within 0.13 meV per atom in nine of ten, but about one magnetic run in fifty ended in another state."}, "notes": ["A learned potential took the relaxation's first steps, and DFT finished it. No distortion of lower symmetry was looked for, except any that an order of spins or orbitals brings, so the crystal may be unstable against one.", "The values with spin–orbit coupling rest on a further run, with no atom moved. All the others leave it out.", "The hull is built from a list of measured and predicted phases of these elements, in the same method. Most of those were relaxed by a learned potential and then loosely by DFT, which in a few left the potential's cell as it was.", "In our tests the cohesive energies of 22 transition metals missed by 0.4 eV per atom on average, and a compound carries its elements' errors in proportion.", "The states at the Fermi level are averaged over about 0.1 eV.", "The formation energy is relative to bcc Nb, bcc W, fcc Ir and fcc Pt.", "Our list of phases has no other structure of this formula, so none was compared."], "structure": {"cell": {"a": 3.926, "b": 3.937, "c": 4.003}, "sites": [["Nb", "1a", 0, 0, 0], ["W", "1f", 0.5, 0.5, 0], ["Ir", "1g", 0, 0.5, 0.5], ["Pt", "1d", 0.5, 0, 0.5]], "relaxed_in": "r²SCAN", "before_relaxation": {"source": "a calculated one from the Alexandria database", "space_group": "Pmmm", "cell": {"a": 3.956, "b": 3.961, "c": 4.026}, "sites": [["Nb", "1a", 0, 0, 0], ["W", "1f", 0.5, 0.5, 0], ["Ir", "1g", 0, 0.5, 0.5], ["Pt", "1d", 0.5, 0, 0.5]]}}, "values": {"formation_energy_eV_per_atom": -0.472, "energy_above_hull_meV_per_atom": 67, "cohesive_energy_eV_per_atom": 7.27, "band_gap_eV": 0.0, "states_at_fermi_level_per_eV_per_atom": 0.44, "unenhanced_sommerfeld_coefficient_mJ_per_K2_per_mol_of_atoms": 1.04, "density_g_per_cm3": 17.82, "volume_Å3_per_atom": 15.47, "magnetic_order": "none", "formation_energy_with_spin_orbit_eV_per_atom": -0.464, "band_gap_with_spin_orbit_eV": 0.0, "states_at_fermi_level_with_spin_orbit_per_eV_per_atom": 0.45, "dimensions_of_bonding": 3, "is_polar": false, "nearest_neighbours_Å": {"Ir–Pt": 2.78, "Nb–W": 2.78}, "neighbours": {"Nb": "4 W at 2.78 Å, 4 Pt at 2.80 Å and 4 Ir at 2.81 Å [cuboctahedron]", "W": "4 Nb at 2.78 Å, 4 Ir at 2.80 Å and 4 Pt at 2.81 Å [cuboctahedron]", "Ir": "4 Pt at 2.78 Å, 4 W at 2.80 Å and 4 Nb at 2.81 Å [cuboctahedron]", "Pt": "4 Ir at 2.78 Å, 4 Nb at 2.80 Å and 4 W at 2.81 Å [cuboctahedron]"}, "shortest_distances_of_other_pairs_Å": {"Nb–Nb": 3.93, "W–W": 3.93, "Ir–Ir": 3.93, "Pt–Pt": 3.93}, "lowest_mixture_of_other_formulas": [{"formula": "NbIr3", "space_group": "P6_3/mmc", "share_of_atoms": 0.333, "formation_energy_eV_per_atom": -0.687, "structure_is_by_analogy": true}, {"formula": "NbPt2", "space_group": "Immm", "share_of_atoms": 0.25, "formation_energy_eV_per_atom": -0.77, "structure_is_from": "the Materials Project"}, {"formula": "W", "share_of_atoms": 0.25}, {"formula": "NbPt", "space_group": "P4/mmm", "share_of_atoms": 0.167, "formation_energy_eV_per_atom": -0.71, "structure_is_by_analogy": true}], "energy_above_that_mixture_meV_per_atom": 67}, "notes_on_the_results": {"notes": ["The NbIr₃ in the mixture lies 9 meV per atom below a measured form, which is in space group Pm-3m (COD 1538111).", "No lower state came from starting with parallel or opposed spins."]}, "run_times": {"relaxation_and_ground_state": ["The learned potential PET-MAD, first guess at the structure, which DFT may not use (4 atoms): 12 s on 4 vCPUs (AMD EPYC).", "r²SCAN single point, 11 runs: from 6 s (4 atoms, 500 k-points, light settings) to 20 s (8 atoms, 7×7×7 k-mesh, spin-polarised, light settings) on 4 vCPUs (AMD EPYC), summing to 2.1 min.", "r²SCAN relaxation (4 atoms, 588 k-points, 5 steps): 12 s on 4 vCPUs (AMD EPYC).", "r²SCAN relaxation (4 atoms, 3,380 k-points, 6 steps): 15 s on 16 vCPUs (AMD EPYC).", "r²SCAN single point with band energies (4 atoms, 686 k-points, bands at 530 k-points): 16 s on 4 vCPUs (AMD EPYC).", "r²SCAN single point with density of states (4 atoms, 2,304 k-points): 23 s on 4 vCPUs (AMD EPYC).", "r²SCAN+SOC single point with density of states (4 atoms, 2,304 k-points): 24 s on 16 vCPUs (AMD EPYC).", "Together these used 23 vCPU-minutes."]}}